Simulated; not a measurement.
{"formula": "BaPdSc2Se4", "space_group": "Cmcm", "property": "point defect", "of": {"defect": "Se vacancy", "site": ["Se", "4c", 0, 0.4496, 0.25]}, "method": {"name": "DD-RSH-CAM supercell at one k-point, with the atoms held where r²SCAN left them after a search in PBEsol, and corrected for its size", "program": "VASP 6.6.1, with our DFT code for the band gap and the permittivities, our DFT code for the step to the valence-band top, and pydefect 0.10.1 for the correction", "known_error": "Seven anion vacancies' levels were 0.2 eV from measured ones on average. Any check of this hybrid's levels against measurement, here or in the notes, used r²SCAN's step from the supercell's highest filled level to the valence-band top. None was repeated with the hybrid's own step, which is used here. That step is calculated in our DFT code, and is taken to be the same in VASP."}, "structure": {"cell": {"a": 4.052, "b": 13.58, "c": 13.927}, "sites": [["Ba", "4c", 0, 0.1227, 0.25], ["Pd", "4c", 0, 0.8421, 0.25], ["Sc", "8f", 0, 0.369, 0.0737], ["Se", "4a", 0, 0, 0], ["Se", "4c", 0, 0.4496, 0.25], ["Se", "8f", 0, 0.2639, 0.6009]], "relaxed_in": "r²SCAN", "starting_structure": "a calculated one from the Alexandria database"}, "values": {"host_band_gap_eV": 1.19, "stable_charges": [0], "transition_levels": []}, "ground_state": {"method": "r²SCAN", "program": "our DFT code", "energy_above_hull_meV_per_atom": 101, "magnetic_order": "none"}, "notes_on_the_results": {"notes": ["Charges from +2 to −2 were calculated, in a supercell of 80 atoms whose images lie 12.2 Å apart. There, at one mean-value k-point, away from Γ, VASP relaxed twelve defect structures with PBEsol, and then, with r²SCAN, the best at each charge that the defect held. A relaxation stops, often at its first step in the second functional, once it is predicted to gain under 4 meV more in the first or 8 meV in the second, and that gain is counted. One that runs out of steps may have up to 50 meV left. The size correction (after Kumagai and Oba) uses a static permittivity taken as 20 to 70 by axis. In our DFT code's perturbation theory with r²SCAN a polar vibration is too near zero in frequency to fix the permittivity, and that vibration is taken as real and very soft. Of three sites it is on the one that is lowest at a charge of 0, by 0.78 and 1.64 eV in PBEsol. Its other charges were started only there, and on another site its levels may differ.", "VASP then ran DD-RSH-CAM on two of the defect's structures and on the perfect cell, with the atoms held. Those are the states that were stable in r²SCAN or might become so, and the hybrid hasn't tested any other charge. The valence-band top is the perfect cell's highest level, moved by DD-RSH-CAM's own step from its k-point to the true top, and the gap of 1.2 eV is DD-RSH-CAM's by our DFT code. The step from the perfect cell's highest filled level to the valence-band top is 0.23 eV, by two DD-RSH-CAM runs in our DFT code on r²SCAN's structures: the perfect supercell at its one k-point, and the crystal's own cell on a k-mesh. Having only one k-point shifts that level, usually downwards through the exact exchange, and counting the step from it cancels that error. DD-RSH-CAM's share of exact exchange falls from 100% at short range to 10% at long range, which is the inverse of the crystal's electronic permittivity, and is half way between at 0.4 Å. Where a band edge is made of d levels whose shell isn't full, DD-RSH-CAM's gap can be far too wide: by 1 to 3 eV in the monoxides from MnO to NiO (Liu et al., 2020, J. Phys.: Condens. Matter 32, 015502). In our tests it is 0.7 eV too wide in TiO₂, whose shell is empty, and in LiCoO₂, whose cobalt has no moment, it is 6.5 eV where HSE06 gives 4.2.", "The defect is neutral at every Fermi level, with no level found in the gap. No positive state was found to be stable in the gap (though the crossing (+1/0) lies only 0.02 eV inside the valence band). No negative state was found to be stable in the gap.", "Counting from the valence-band top, the study from r²SCAN's energies, in HSE06's gap of 1.1 eV, has no level in the gap.", "At a charge of 0, its 2 nearest Pd (at first 2.50 Å away) move about 0.8 Å inwards, and its 2 nearest Sc (at first 2.69 Å away) move about 0.05 Å inwards.", "The remaining notes are on the crystal's structure and ground state.", "At its size, the gap in r²SCAN is typically 20 to 40% too narrow, by our tests, and can be under half the real one."]}, "run_times": {"this_property": ["Our DFT code, r²SCAN DFPT permittivity and Born charges with their ground state (16 atoms, 96 k-points, further k-points of its own for the field's response): 97 s on 16 vCPUs (AMD EPYC).", "Our DFT code, RPA@r²SCAN dielectric matrix at one q-point with its ground state (16 atoms, 3 k-points, 1,598 empty bands, 150 eV screening cutoff): 85 s on 16 vCPUs (Intel Xeon).", "Our DFT code, DD-RSH-CAM single point (16 atoms, 40 k-points): 5.6 min on 16 vCPUs (Intel Xeon).", "Our DFT code, DD-RSH-CAM's screened stand-in single point with band energies (16 atoms, 40 k-points, bands at 3 k-points): 2.8 min on 16 vCPUs (AMD EPYC).", "Our DFT code, r²SCAN single point (16 atoms, 24 k-points): 17 s on 4 vCPUs (Intel Xeon).", "Our DFT code, HSE06 single point with band energies (16 atoms, 40 k-points, bands at 3 k-points): 3.4 min on 16 vCPUs (Intel Xeon).", "Our DFT code, r²SCAN single point with band energies (16 atoms, 96 k-points, bands at 4 k-points): 29 s on 4 vCPUs (Intel Xeon).", "Our DFT code, r²SCAN DFPT Γ-point phonons, permittivity and Born charges with their ground state (16 atoms, 96 k-points, further k-points of its own for the field's response): 3.0 min on 16 vCPUs (Intel Xeon).", "Our DFT code, r²SCAN DFPT Γ-point phonons with their ground state (16 atoms, 450 k-points): 9.5 min on 16 vCPUs (Intel Xeon).", "pydefect, finite-size charge corrections, 10 runs: 2 to 3 s each on 4 vCPUs, summing to 24 s.", "Our DFT code, DD-RSH-CAM single point of the perfect supercell for the step to the valence-band top (80 atoms, 1 k-point): 92 s on 16 vCPUs (Intel Xeon).", "Our DFT code, DD-RSH-CAM single point with band edges for the step to the valence-band top (16 atoms, 56 k-points): 76 s on 16 vCPUs (Intel Xeon).", "Its runs, timed or not, include those on the perfect crystal, and the semilocal search for the defect's structures."]}}